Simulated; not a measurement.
{"property": "core-level binding energies and their shifts (XPS)", "surface": "amorphous SiO₂ with 4.1 OH per nm²", "species": "Ta(NMe2)5 (pentakis(dimethylamido)tantalum), after a reaction on the surface. It has become C10H31N5Ta (with H from the slab, bonded to the surface's O). Within the slab 1 O–H bond opened.", "structure_from": "r²SCAN+rVV10 in our DFT code relaxed it, after a search with a learned potential. That search was for the whole adsorbate and met this product on the way, so other products may lie lower, and the barrier to it wasn't calculated. In that functional it lies at -2.18 eV from the clean slab and the free adsorbate.", "series": ["Core levels of the products of the adsorption of compounds of Ta on amorphous SiO₂ with 4.1 OH per nm², changing the ligands", "Core levels of the products of the adsorption of Ta(NMe2)5 on hydroxylated amorphous oxides, changing the oxide", "Core levels of the products of the adsorption of Ta(NMe2)5 on hydroxylated SiO₂, changing its form and face", "Core levels of the products of the adsorption of Ta(NMe2)5 on the metals, nitrides and oxides that meet in selective deposition, changing the surface", "Core levels of the products of the adsorption of Ta(NMe2)5 on amorphous SiO₂, changing how the surface is ended"], "slab": "The slab was cut from a glass that the learned potential PET-MAD-S 1.6 quenched from the melt, and that r²SCAN+rVV10 relaxed to zero stress. Its lower part is held, and the cut bonds there are capped with H or OH. That potential chose which silanols to condense, and annealed the top, and r²SCAN+rVV10 then chose among several forms. Here its cell has 60 O, 29 Si, 42 H, Ta, 10 C and 5 N in all, on 1.45 nm², which makes 0.69 of the added species per nm². This is one patch of 1.5 nm² of one glass, whose sites differ from each other and from other patches'. It has strained small rings, and hollows about 5 Å deep. The clean face is metastable, as a rearranged form of a slab of 101 atoms lies about 1.6 eV lower in r²SCAN+rVV10.", "definition": "A binding energy is the energy that takes one electron out of that atom's core shell, with the other electrons relaxed and the nuclei held, as in the main line of an X-ray photoelectron spectrum (XPS). It counts from the clean face's vacuum level, with the substrate's own lines held where they are on the clean face, as spectra are aligned in practice. A measured spectrum counts from the sample's Fermi level, and so lies several eV lower, so it's the distances between the lines here, the substrate's included, that compare with one. A shift is this line less the other, so that a positive one is a higher binding energy. Its initial-state part is the change in the depth of the shell's Kohn–Sham level without a hole, and its final-state part is the rest, which is negative where the hole is better screened. Satellites, multiplets and vibrations are left out.", "method": "Plane-wave PAW DFT in VASP 6.6.1, in r²SCAN, HSE06 and PBEsol, all on that one structure, with a cutoff of 450 eV, real-space projectors, Gaussian smearing of 0.05 eV, the Γ point, and the Coulomb kernel cut off across the vacuum. The PAW files are O, Si_GW, H, Ta_pv, C and N_GW. Each energy is the difference of two self-consistent total energies, with and without the hole (ΔSCF). The hole is spherical and has no spin, and the rest of the core is frozen. The runs have no spin. The electron leaves the slab. Our own classical correction turns the thin slab, with a hole in every cell, into a thick solid with one hole. It treats the hole as a charge in a layered dielectric (after Komsa and Pasquarello, Phys. Rev. Lett. 110, 095505, 2013), whose permittivity is the slab's own answer to a field in r²SCAN. With a hole the bands' fillings are held, with few or no empty bands, so VASP's warnings of too few bands and of their order are expected. The energy is minimised until a step gains under 3 meV, or for at most 16 steps (twice, if those still gain over 30), in PBEsol from the ground state's orbitals, and then in each other functional from the last one's. That aims at the state which grows out of the ground state, though where the hole pulls an empty level down, electrons can drift into it. Charges are Bader's, from critic2, and count the hole's own. They're only a rough guide to a shift, since a hole makes its atom's basin swell, and the border between two atoms of one element moves easily. So a species' gain of Bader electrons overstates what the hole draws from the slab, most of all where its atom is bonded to the surface. A bond here is a distance within about 0.4 Å of the sum of two covalent radii.", "scale": "The calculation gives only differences, so each functional is made to match one measured line of each element, which no shift depends on: Ta 4f7/2 at 21.6 eV from the Fermi level in tantalum (as given by the X-Ray Data Booklet), with HSE06 made to match r²SCAN on TaCl5 gas instead; N 1s at 405.52 eV in NH3 gas (as given by Jana and Herbert, 2023); C 1s at 290.84 eV in CH4 gas (as given by Wang and Chong, 2025); O 1s at 539.9 eV in H2O gas (as given by Ozaki et al., 2016); Si 2p3/2 at 107.1 eV in SiH4 gas (our estimate from the 107.3 eV that Ozaki et al., 2016 give for Si 2p, which we take for the doublet's centre). ", "known_errors": "Our lab check was on OH, water and small molecules on oxides, half of them on TiO₂. r²SCAN missed 14 measured shifts between two lines of one element in one sample by 0.30 eV on average, or 11% of their mean size (HSE06 by 0.31 eV and PBEsol by 0.29 eV), and by 1.1 at most, and had the right sign in 14 of the 14 of 0.2 eV or more. It missed 4 distances between lines of unlike elements by 0.34 eV on average, or 0.16% (HSE06 by 0.26 eV and PBEsol by 0.53 eV), and by 0.5 at most. That met our own marks. It had no case like this one, with such a species on this sort of substrate, so these values' errors may be larger. A transition metal's own line in a compound is less sure: r²SCAN missed 6 measured shifts of Ti, Cr, Fe and Co between gases by 0.45 eV on average, or 18% (HSE06 by 0.30 eV). The scale of Ta is set in a metallic crystal, and carries over to other materials less well. On such scales r²SCAN's binding energies of gases were off from measurements by -0.1 to +0.1 eV for Sn, -1.2 to -0.3 eV for Ti, -1.1 to -0.3 eV for Cr, +0.3 to +0.4 eV for Fe and +0.2 to +0.9 eV for Co (at most 0.3%), and no other element was tested. A distance between such a line and another element's has that error too, and shifts between like compounds should be surer. On the molecules by which we chose the PAW files, r²SCAN's shifts differed on average from those of all-electron PySCF, whose whole core relaxes, by 0.19 eV for Ta (6%; 3 molecules; 0.07 eV in the final-state part alone), 0.04 eV for N (1%; 8 molecules; 0.02 eV in the final-state part alone), 0.05 eV for C (1%; 10 molecules; 0.03 eV in the final-state part alone), 0.03 eV for O (2%; 8 molecules; 0.05 eV in the final-state part alone) and 0.18 eV for Si (7%; 6 molecules; 0.11 eV in the final-state part alone). In tests on a few insulators and semiconductors, a line moved by 0.03 eV on average and 0.16 at most with the holes twice as far apart, at the same coverage (21 holes, in PBEsol); by 0.03 eV on average and 0.10 at most with a thicker slab (9 holes, in PBEsol); by 0.01 eV on average and 0.08 at most with a finer k-mesh (15 holes, in PBEsol); by 0.03 eV on average and 0.13 at most with a cutoff of 600 eV and exact projectors (9 holes, in r²SCAN). Between our thin slabs of one compound, the distance of the substrate's own lines from each other varies by up to about 0.4 eV (0.7 in SrTiO₃). No shift of a surface species from a free molecule was checked against measurements, and such a one also has the error of the face's vacuum level. The lines are for this coverage, and include the field of the species in the other cells. In three PBEsol tests outside metals, a quarter of the coverage moved a line by 0.14 to 0.37 eV, or 14 to 27% of the species' change to the vacuum level. A line also depends on its structure: bonds 0.02 Å shorter moved one molecule's Hf 4f by 0.22 eV.", "substrate": {"about": "Its own lines are of a hole on one atom near the clean slab's middle, which is only 5 Å under its outermost atoms, moved by their initial-state shifts to the mean of that element's atoms there.", "binding_energy_eV": {"Si 2p3/2": {"r²SCAN": 108.86, "HSE06": 108.91, "PBEsol": 108.59}, "O 1s": {"r²SCAN": 538.2, "HSE06": 538.17, "PBEsol": 538.16}}, "standard_deviation_of_those_atoms'_levels_in_r²SCAN_eV": {"Si": 0.18, "O": 0.16}, "electronic_permittivity_in_the_slab's_middle_in_r²SCAN": 2.3, "change_of_the_vacuum_level_from_the_clean_face's_in_r²SCAN_eV": -0.49}, "lines": [{"line": "Ta 4f7/2", "atom": "Ta1", "which_is": "Ta in C10H31N5Ta, bonded to 5 N, and to O of the surface", "atoms_like_it_with_itself": 1, "bond_lengths_ang": {"N": [2.0, 2.02, 2.05, 2.12, 2.47], "surface O": [2.03]}, "height_over_the_clean_face's_outermost_heavy_atom_ang": 1.3, "binding_energy_eV": {"r²SCAN": 29.98, "HSE06": 29.96, "PBEsol": 29.42}, "shifts": [{"from": "free Ta(NMe2)5's Ta bonded to 5 N", "eV": {"r²SCAN": 0.6, "HSE06": 0.62, "PBEsol": 0.52}, "initial-state_part_in_r²SCAN_eV": 1.16, "final-state_part_in_r²SCAN_eV": -0.56}], "in_r²SCAN": {"bader_charge_without_and_with_the_hole_e": [2.66, 2.38], "species'_gain_of_bader_electrons_with_the_hole": 0.15, "correction_for_the_hole's_images_already_included_eV": 2.53}}, {"line": "N 1s", "atom": "N2", "which_is": "N in C10H31N5Ta, bonded to H, 2 C and Ta", "atoms_like_it_with_itself": 1, "bond_lengths_ang": {"H": [1.02], "C": [1.47, 1.48], "Ta": [2.47]}, "height_over_the_clean_face's_outermost_heavy_atom_ang": -0.5, "binding_energy_eV": {"r²SCAN": 404.93, "HSE06": 405.02, "PBEsol": 404.94}, "shifts": [{"from": "free Ta(NMe2)5's N bonded to 2 C and Ta (the mean of 5 such atoms, at 402.88 eV in r²SCAN, which lie from 402.74 to 403.32)", "eV": {"r²SCAN": 2.05, "HSE06": 2.07, "PBEsol": 1.88}, "initial-state_part_in_r²SCAN_eV": 2.04, "final-state_part_in_r²SCAN_eV": 0.01}], "in_r²SCAN": {"bader_charge_without_and_with_the_hole_e": [-1.18, -1.17], "species'_gain_of_bader_electrons_with_the_hole": 0.05, "correction_for_the_hole's_images_already_included_eV": 2.39}}, {"line": "C 1s", "atom": "C3", "which_is": "C in C10H31N5Ta, bonded to 3 H and N", "atoms_like_it_with_itself": 10, "bond_lengths_ang": {"H": [1.09, 1.1, 1.1], "N": [1.45]}, "height_over_the_clean_face's_outermost_heavy_atom_ang": 3.3, "binding_energy_eV": {"r²SCAN": 290.65, "HSE06": 290.66, "PBEsol": 290.6}, "shifts": [{"from": "free Ta(NMe2)5's C bonded to 3 H and N", "eV": {"r²SCAN": -0.02, "HSE06": -0.03, "PBEsol": -0.05}, "initial-state_part_in_r²SCAN_eV": 0.5, "final-state_part_in_r²SCAN_eV": -0.52}], "in_r²SCAN": {"bader_charge_without_and_with_the_hole_e": [0.39, -0.77], "species'_gain_of_bader_electrons_with_the_hole": 0.07, "range_of_the_like_atoms'_initial-state_shifts_from_this_one_eV": [-0.24, 0.14], "correction_for_the_hole's_images_already_included_eV": 2.62}}, {"line": "N 1s", "atom": "N4", "which_is": "N in C10H31N5Ta, bonded to 2 C and Ta", "atoms_like_it_with_itself": 4, "bond_lengths_ang": {"C": [1.45, 1.45], "Ta": [2.05]}, "height_over_the_clean_face's_outermost_heavy_atom_ang": 1.3, "binding_energy_eV": {"r²SCAN": 402.74, "HSE06": 402.78, "PBEsol": 402.9}, "shifts": [{"from": "free Ta(NMe2)5's N bonded to 2 C and Ta (the mean of 5 such atoms, at 402.88 eV in r²SCAN, which lie from 402.74 to 403.32)", "eV": {"r²SCAN": -0.15, "HSE06": -0.16, "PBEsol": -0.16}, "initial-state_part_in_r²SCAN_eV": 0.49, "final-state_part_in_r²SCAN_eV": -0.64}], "in_r²SCAN": {"bader_charge_without_and_with_the_hole_e": [-1.24, -1.18], "species'_gain_of_bader_electrons_with_the_hole": 0.09, "range_of_the_like_atoms'_initial-state_shifts_from_this_one_eV": [-0.05, 0.29], "correction_for_the_hole's_images_already_included_eV": 2.5}}, {"line": "O 1s", "atom": "O5", "which_is": "surface O bonded to Si, and to Ta of the species", "atoms_like_it_with_itself": 1, "bond_lengths_ang": {"Si": [1.59], "species Ta": [2.03]}, "height_over_the_clean_face's_outermost_heavy_atom_ang": -0.4, "binding_energy_eV": {"r²SCAN": 536.11, "HSE06": 536.09, "PBEsol": 536.15}, "shifts": [{"from": "the substrate's own line", "eV": {"r²SCAN": -2.09, "HSE06": -2.08, "PBEsol": -2.01}, "initial-state_part_in_r²SCAN_eV": -1.31, "final-state_part_in_r²SCAN_eV": -0.78}], "in_r²SCAN": {"bader_charge_without_and_with_the_hole_e": [-1.48, -0.85], "correction_for_the_hole's_images_already_included_eV": 2.4}}], "agreement_of_the_functionals": {"shifts_whose_sign_they_agree_on": 4, "shifts_whose_sign_they_disagree_on": 0, "other_shifts_within_0.1_eV_of_zero_in_one_or_more": 1, "their_mean_span": "0.08 eV, or 8% of the shifts' mean size"}, "clean_face's_top_atoms'_binding_energies_in_r²SCAN_eV": ["O bonded to H and Si, 0.0 Å deep: 537.80", "O bonded to H and Si, 0.4 Å deep: 538.92", "O bonded to 2 Si, 2.8 Å deep: 538.15"], "structure": {"about": "In Å, with z along the outward normal. The atoms with lines are numbered, and the rest of the species and the slab's nearest atoms follow.", "cell_ang": [[12.048, 0.0, 0.0], [-0.184, 12.041, 0.0], [0.0, 0.0, 25.0]], "atoms": ["Ta1 0.00 0.00 0.00", "N2 1.02 -1.30 -1.84", "C3 0.00 2.38 2.03", "N4 1.77 1.02 0.00", "O5 -0.80 0.73 -1.72", "H 0.25 -1.26 -2.50", "C -2.12 1.85 1.15", "N -0.72 1.47 1.16", "H -2.23 2.89 0.81", "H -2.70 1.22 0.49", "H -2.56 1.79 2.16", "H 1.06 2.15 2.05", "H -0.39 2.32 3.05", "H -0.12 3.42 1.70", "C 3.09 0.57 0.38", "C 1.85 2.40 -0.45", "H 3.82 0.75 -0.43", "H 3.10 -0.50 0.60", "H 3.46 1.12 1.26", "H 0.86 2.82 -0.61", "H 2.41 2.48 -1.40", "H 2.37 3.04 0.28", "C -2.29 -1.59 1.38", "N -1.81 -1.10 0.09", "C -2.98 -0.96 -0.75", "H -1.50 -1.60 2.12", "H -2.72 -2.60 1.30", "H -3.09 -0.94 1.76", "H -2.72 -0.79 -1.80", "H -3.63 -0.12 -0.44", "H -3.62 -1.85 -0.68", "C 2.16 -0.59 -2.45", "C 1.41 -2.71 -1.68", "H 3.03 -0.71 -1.80", "H 1.94 0.47 -2.56", "H 2.41 -1.02 -3.42", "H 2.13 -2.80 -0.87", "H 0.54 -3.33 -1.47", "H 1.89 -3.08 -2.59", "C 0.59 -2.78 1.36", "N 0.73 -1.34 1.32", "C 1.32 -0.89 2.57", "H -0.03 -3.14 0.55", "H 1.57 -3.28 1.30", "H 0.13 -3.10 2.30", "H 0.65 -1.11 3.42", "H 2.27 -1.39 2.77", "H 1.50 0.19 2.56", "Si -1.62 1.83 -2.53", "H -1.79 -2.75 -1.11", "O -10.24 -4.86 -4.25", "O -1.89 -3.54 -1.68", "O -5.95 -1.40 -1.41", "O -1.05 3.34 -2.13", "O -4.43 -3.30 -2.62", "H -5.93 1.70 -0.96", "H -5.88 -0.44 -1.59", "O 0.66 0.20 -4.92", "O -3.21 1.72 -2.32", "O -1.41 1.65 -4.17", "O -11.17 -2.46 -5.26", "O -2.45 -2.47 -4.06", "O -5.78 1.32 -1.83", "O 0.81 2.83 -3.83", "Si -0.01 4.07 -3.13", "Si -2.86 -3.59 -2.96", "Si -5.80 -2.40 -2.65", "O 1.16 5.07 -2.61", "O -8.45 -5.65 -2.55", "Si -11.16 -4.10 -5.35", "Si 0.08 1.73 -4.79", "O -6.98 -3.50 -2.58"]}, "run_times": ["the ground state of a slab in VASP, in PBEsol and then r²SCAN and then HSE06, with its answer to a field (147 atoms): 1,211 s on 16 vCPUs (Intel Xeon).", "a core hole of a slab in VASP, in PBEsol and then r²SCAN and then HSE06, 5 runs (147 atoms): 527 to 1,045 s each on 16 vCPUs (AMD EPYC, Intel Xeon)."]}